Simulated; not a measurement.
{"formula": "MnFe6Co", "space_group": "R-3m", "property": "optical response and colour of a metal", "method": {"name": "r²SCAN", "program": "dft", "known_error": "In our tests on 21 metals, its reflectance near 633 nm missed the measured one by 4 percentage points in the median, but by 19 to 28 in copper, TiN and AuAl₂, and in an earlier test by 38 in VN."}, "notes": ["The spectrum is that of independent particles, without local fields or spin–orbit coupling. The free electrons' damping isn't calculated, but taken as 0.1 eV. The transitions between bands are smeared by 0.1 eV, and their lifetimes, which would smooth peaks and dips, are left out.", "A reflectance is a flat surface's at normal incidence, and the colour is that of its mirror reflection in daylight. They and ε are means over polarisations. The film is free-standing and has that mean ε, and the sunlight is AM1.5G. The sphere is far smaller than the wavelength, and a value for a range is a mean over photon energy. The dip is the lowest clear local minimum from 390 to 750 nm, and its place is only rough.", "These are the figures of the magnetic order that is given, and can change much with that order. The plasma energy and colour can be far off if the moments are false.", "The lowest plasmon is taken as the first energy at which ε₁ rises through zero with an ε₂ under 2, or under 5 if that zero is sharp. The strongest peak of energy loss can lie far higher.", "The remaining notes are on the crystal's structure and ground state.", "r²SCAN puts the magnetic metals Cr, Fe and Co too low in energy beside many of their compounds, so one that has been made can seem unstable, most of all where that element is among its competing phases.", "r²SCAN can give a metal moments that are too large, or that the real one lacks, and can choose the wrong order."], "values": {"unscreened_plasma_energy_of_free_electrons_eV": 5.17, "least_unscreened_plasma_energy_over_polarisations_eV": 5.05, "polarisation_of_plasmon_and_onset": "none, as they are those of the mean ε", "lowest_plasmon_eV": 7.08, "interband_onset_eV": null, "reflectance_percent": {"450 nm": 49, "550 nm": 52, "633 nm": 56, "650 nm": 56}, "permittivity_at_633_nm": {"ε1": -2.9, "ε2": 18}, "dip_in_reflectance": {"wavelength_nm": 440, "reflectance_percent": 49}, "interband_ε2": {"0.5 eV": 55, "0.75 eV": 50, "1 eV": 31, "1.25 eV": 22, "1.5 eV": 20, "2 eV": 18, "3 eV": 16, "5 eV": 6.5}, "plasmonic_quality_−ε1/ε2_at_633_nm": 0.16, "colour_CIELAB": {"L*": 78, "a*": 1, "b*": 3, "C*": 3}, "sunlight_absorbed_by_an_opaque_piece_percent": 39, "daylight_through_a_10_nm_film_percent": 26, "width_of_hyperbolic_range_eV": 0.0, "absorption_of_a_small_sphere_in_water_um2_per_um3": {"400 to 700 nm": 15, "700 to 1350 nm": 5.7}, "mean_interband_ε2_from_800_to_2500_nm": 34}, "structure": {"cell": {"a": 4.071, "c": 20.032}, "sites": [["Mn", "3a", 0, 0, 0], ["Fe", "6c", 0, 0, 0.1279], ["Fe", "6c", 0, 0, 0.2528], ["Fe", "6c", 0, 0, 0.3791], ["Co", "3b", 0, 0, 0.5]], "relaxed_in": "r²SCAN", "starting_structure": "a calculated one from the Alexandria database"}, "ground_state": {"method": "r²SCAN", "program": "dft", "energy_above_hull_meV_per_atom": 68, "magnetic_order": "ferromagnetic"}, "notes_on_the_results": {"notes": ["The free electrons' plasma energy is 5.17 eV (5.1 across c and 5.4 along c). The mean ε₁ first rises through zero at 2.71 eV, but with an ε₂ of 15 that is too damped to count as a plasmon. The lowest zero that is sharp, or has little loss, is the plasmon at 7.08 eV. By axis, the lowest plasmons are: 7.09 eV (a zero at 2.79 eV is too damped) across c and 7.05 eV (a zero at 2.39 eV is too damped) along c.", "The mean ε₂ of the transitions between bands is already over 1 at 0.3 eV, the lowest energy that is looked at, so no onset is given. A clear window, in which it stays under 1 just above the plasmon, is looked for only where the plasmon lies under 5 eV.", "The absorption of a small sphere of it in water has no strong, clear peak between 0.5 and 5 eV, but rises to 81 μm² per μm³ by 5 eV. The sphere's plasmon needs ε₁ near −3.5 and a small ε₂.", "From 2.39 eV to 2.79 eV, ε₁ is negative for one polarisation and positive for another, and that is the widest of several such stretches. But to count as hyperbolic it has to be larger in size than ε₂ in both, and no such range is 0.05 eV wide. Within that stretch it comes nearest at 2.60 eV, where ε is −0.77 + 16i across c and 0.80 + 16i along c."]}, "run_times": {"this_property": ["r²SCAN single point with independent-particle optics (8 atoms, 864 k-points, 72 empty bands, spin-polarised): 37 min on 16 vCPUs (AMD EPYC)."]}}